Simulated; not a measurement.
{"formula": "MgRuSi", "space_group": "Pnma", "property": "band gap", "method": {"name": "HSE06, without phonons or spin–orbit coupling", "program": "dft", "known_error": "In our tests HSE06 closed several narrow gaps, of up to 0.3 eV, and an optical one of 0.75 eV. A zero can also be false where the real crystal has a lower symmetry."}, "values": {"band_gap_eV": 0.0}, "structure": {"cell": {"a": 6.685, "b": 3.978, "c": 6.909}, "sites": [["Mg", "4c", 0.0092, 0.25, 0.1681], ["Ru", "4c", 0.1551, 0.25, 0.5557], ["Si", "4c", 0.3003, 0.25, 0.8745]], "relaxed_in": "r²SCAN", "starting_structure": "a calculated one from the Open Quantum Materials Database"}, "ground_state": {"method": "r²SCAN", "program": "dft", "energy_above_hull_meV_per_atom": 0, "band_gap_eV": 0.0, "magnetic_order": "none"}, "run_times": {"this_property": ["HSE06 single point with band energies (12 atoms, 108 k-points, bands at 10 k-points): 2.8 min on 16 vCPUs (AMD EPYC)."]}}